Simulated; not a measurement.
{"formula": "Sc8Ni2Ag", "space_group": "C2/m", "property": "magnetic ground state among collinear orders", "method": {"name": "r²SCAN", "program": "dft", "known_error": "On metals with no moment on V to Ni or in an f shell in our tests, it told rightly whether a magnet has a net moment or is an antiferromagnet in 4 of 7, gave moments to 7 of 18 that have no magnetic order, and made weak magnets' moments several times too large. Its competing phases and elements may have used any of our builds. Put on one zero, their energies agreed within 0.13 meV per atom in nine of ten, but about one magnetic run in fifty ended in another state."}, "notes": ["The moments are spins alone, and a site's is that within a sphere whose radius is about 0.4 of its atom's shortest bond.", "A label such as Sc1 counts that element's sites, in the structure's order.", "r²SCAN can give a metal moments that are too large, or that the real one lacks, and can choose the wrong order."], "caution": "Some of these results are doubtful; see the notes after them.", "values": {"magnetic_order": "antiferromagnetic", "kind_of_order_is_decided_in_this_method": true, "net_moment_μB_per_formula_unit": 0.0, "site_moments_μB": {"Sc1": [0.09, -0.09], "Sc2": [0.19, -0.19], "Sc3": [0.04, -0.04], "Sc4": [0.43, -0.43], "Ni": [0.03, -0.03]}, "list_of_orders": [{"order": "the ground state's order (spins opposed in all of the Sc4–Sc4 pairs at 3.19 Å, none of the Sc2–Sc2 pairs at 3.24 Å and none of the Sc4–Sc4 pairs at 5.67 Å)", "energy_meV_per_magnetic_atom": -9.2}, {"order": "spins opposed in all of the Sc4–Sc4 pairs at 3.19 Å, all of the Sc2–Sc2 pairs at 3.24 Å and none of the Sc4–Sc4 pairs at 5.67 Å", "energy_meV_per_magnetic_atom": -6.9}, {"order": "spins opposed in all of the Sc4–Sc4 pairs at 3.19 Å, all of the Sc2–Sc2 pairs at 3.24 Å and all of the Sc4–Sc4 pairs at 5.67 Å", "energy_meV_per_magnetic_atom": -5.1}, {"order": "parallel spins", "energy_meV_per_magnetic_atom": 0}]}, "structure": {"cell": {"a": 16.362, "b": 3.323, "c": 8.684, "beta": 101.3}, "sites": [["Sc", "4i", 0.1597, 0, 0.5083], ["Sc", "4i", 0.1776, 0, 0.8842], ["Sc", "4i", 0.366, 0, 0.821], ["Sc", "4i", 0.4719, 0, 0.3134], ["Ni", "4i", 0.2563, 0, 0.276], ["Ag", "2a", 0, 0, 0]], "relaxed_in": "r²SCAN", "starting_structure": "a calculated one from the Alexandria database"}, "ground_state": {"method": "r²SCAN", "program": "dft", "energy_above_hull_meV_per_atom": 83}, "notes_on_the_results": {"notes": ["By their coarse meshes of k-points, the list's energies can be several meV off.", "Spins are opposed in all of the Sc4–Sc4 pairs at 3.19 Å and in none at 3.32 Å. The spins form (001) layers 3.2 to 5.3 Å apart, two up and two down.", "This is the lowest state found from 27 collinear starts. The list's distances and energies, per magnetic atom, are from rougher runs with fewer k-points, on the structure relaxed from parallel spins. With the two compared states relaxed and with the full k-points, this state lies 8.9 meV per magnetic atom below parallel spins. The list leaves out further states, from −3.7 up. The atoms that count as magnetic here are 1/4 of the Sc."]}}